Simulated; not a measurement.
{"formula": "Cu2FeBr6", "space_group": "C2/c", "property": "Bader charges", "method": {"name": "r²SCAN+U+rVV10 (U = 3 eV on Cu and 2.5 eV on Fe), with Bader's analysis of the density", "program": "our DFT code", "known_error": "In our tests on over 100 crystals, our DFT code's and VASP's mean charges of an element differed by 0.01 e in the median, and by about 0.3 e at most, in perchlorates, where our DFT code's match a calculation with all the electrons."}, "notes": ["A Bader charge is not an oxidation state: in a salt it's usually smaller, and in an alloy it also counts how the atoms share the space.", "Our own script averages the atoms' charges, and gives any maximum of the density on a bond between two like atoms of a non-metal or metalloid to those atoms.", "Electrons between the atoms, as in an electride, count as an atom's unless the density has a maximum there.", "The remaining notes are on the crystal's structure and ground state.", "r²SCAN+U+rVV10 can choose the wrong magnetic order, or give one to a crystal that really has none."], "caution": "The crystal's structure or ground state is in some doubt; see the notes after the results.", "structure": {"cell": {"a": 13.23, "b": 14.599, "c": 5.96, "beta": 119.99}, "sites": [["Cu", "8f", 0.1848, 0.0797, 0.3233], ["Fe", "4e", 0, 0.315, 0.25], ["Br", "8f", 0.1141, 0.4069, 0.6183], ["Br", "8f", 0.1223, 0.232, 0.1387], ["Br", "8f", 0.141, 0.0725, 0.6617]], "relaxed_in": "r²SCAN+U+rVV10 (U = 3 eV on Cu and 2.5 eV on Fe)", "starting_structure": "a calculated one from the Alexandria database"}, "values": {"mean_charges_e": {"Cu": 0.68, "Fe": 1.41, "Br": -0.46}, "mean_basin_volumes_Å3": {"Cu": 14.2, "Fe": 12.6, "Br": 34.7}}, "ground_state": {"method": "r²SCAN+U+rVV10", "program": "our DFT code", "energy_above_hull_meV_per_atom": 84, "magnetic_order": "ferromagnetic", "kind_of_order_is_decided_in_this_method": false}, "notes_on_the_results": {"notes": ["The remaining notes are on the crystal's structure and ground state.", "The crystal's relaxation moved far from the starting structure.", "Started from a learned potential's guess instead, DFT relaxes the crystal into another form, with space group P-1 and 27.96 Å³ per atom, which is 4 meV per atom lower.", "The magnetic order is undecided, since the lowest states are too close to rank with confidence.", "The crystal comes out as a metal with its U, which suits insulators: a U favours moments, and an order of charges or orbitals that would open a gap can be missed."]}, "run_times": {"this_property": ["Our DFT code, r²SCAN+U+rVV10 single point with Bader charges (18 atoms, 216 k-points, spin-polarised): 2.0 min on 16 vCPUs (AMD EPYC)."]}}